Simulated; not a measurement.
{"formula": "Fe3Rh2Pt3", "space_group": "Immm", "property": "relaxed structure and formation energy", "method": {"name": "r²SCAN", "program": "dft", "known_error": "On magnetic metals in our tests, it missed measured formation enthalpies by 0.08 eV per atom and volumes by 2% on average. Its competing phases and elements may have used any of our builds. Put on one zero, their energies agreed within 0.13 meV per atom in nine of ten, but about one magnetic run in fifty ended in another state."}, "notes": ["A learned potential took the relaxation's first steps, and DFT finished it. No distortion of lower symmetry was looked for, except any that an order of spins or orbitals brings, so the crystal may be unstable against one.", "The values with spin–orbit coupling rest on a further run, with no atom moved and the spins started along c. All the others leave it out.", "The hull is built from a list of measured and predicted phases of these elements, in the same method. Most of those were relaxed by a learned potential and then loosely by DFT, which in a few left the potential's cell as it was.", "In our tests the cohesive energies of 22 transition metals missed by 0.4 eV per atom on average, and a compound carries its elements' errors in proportion.", "The states at the Fermi level are averaged over about 0.1 eV.", "A label such as Fe1 counts that element's sites, in the structure's order.", "The formation energy is relative to ferromagnetic bcc Fe, fcc Rh and fcc Pt.", "Our list of phases has no other structure of this formula, so none was compared.", "r²SCAN puts the magnetic metals Cr, Fe and Co too low in energy beside many of their compounds, so one that has been made can seem unstable, most of all where that element is among its competing phases. In our tests, the formation energies of CoSb, Co₂P, Zr₂Co, HfCo₂, FeGe, FeSi and Cr₃Si lay about 0.1 to 0.2 eV per atom above measured ones, but those of Pt's alloys with Cr or Fe (CrPt₃, FePt, FePt₃ and Fe₃Pt) lay about as far below.", "r²SCAN can give a metal moments that are too large, or that the real one lacks, and can choose the wrong order."], "structure": {"cell": {"a": 3.704, "b": 3.905, "c": 15.503}, "sites": [["Fe", "2a", 0, 0, 0], ["Fe", "4j", 0.5, 0, 0.3686], ["Rh", "4i", 0, 0, 0.2531], ["Pt", "2c", 0.5, 0.5, 0], ["Pt", "4j", 0.5, 0, 0.1227]], "relaxed_in": "r²SCAN", "before_relaxation": {"source": "a calculated one from the Alexandria database", "space_group": "Immm", "cell": {"a": 3.782, "b": 3.882, "c": 15.412}, "sites": [["Fe", "2a", 0, 0, 0], ["Fe", "4j", 0.5, 0, 0.373], ["Rh", "4i", 0, 0, 0.2528], ["Pt", "2c", 0.5, 0.5, 0], ["Pt", "4j", 0.5, 0, 0.123]]}}, "values": {"formation_energy_eV_per_atom": -0.24, "energy_above_hull_meV_per_atom": 39, "cohesive_energy_eV_per_atom": 5.48, "band_gap_eV": 0.0, "states_at_fermi_level_per_eV_per_atom": 0.65, "unenhanced_sommerfeld_coefficient_mJ_per_K2_per_mol_of_atoms": 1.54, "density_g_per_cm3": 14.2, "volume_Å3_per_atom": 14.01, "magnetic_order": "ferromagnetic", "kind_of_order_is_decided_in_this_method": true, "net_moment_μB_per_formula_unit": 12.26, "formation_energy_with_spin_orbit_eV_per_atom": -0.23, "band_gap_with_spin_orbit_eV": 0.0, "states_at_fermi_level_with_spin_orbit_per_eV_per_atom": 0.67, "dimensions_of_bonding": 3, "is_polar": false, "nearest_neighbours_Å": {"Fe–Rh": 2.58, "Fe–Pt": 2.65}, "neighbours": {"Fe1": "8 Pt (4 at 2.65 and 4 at 2.69 Å) and 4 Fe at 2.82 Å [cuboctahedron]", "Fe2": "4 Rh (2 at 2.58 and 2 at 2.71 Å), 6 Pt (4 at 2.69 and 2 at 2.75 Å) and 2 Fe at 2.82 Å [cuboctahedron]", "Rh": "4 Fe (2 at 2.58 and 2 at 2.71 Å), 4 Rh at 2.69 Å and 4 Pt at 2.74 Å [cuboctahedron]", "Pt1": "8 Fe (4 at 2.69 and 4 at 2.75 Å) and 4 Pt at 2.73 Å [cuboctahedron]", "Pt2": "6 Fe (2 at 2.65 and 4 at 2.69 Å), 2 Pt at 2.73 Å and 4 Rh at 2.74 Å [cuboctahedron]"}, "lowest_mixture_of_other_formulas": [{"formula": "FeRhPt2", "space_group": "P4/mmm", "share_of_atoms": 0.5, "formation_energy_eV_per_atom": -0.27, "structure_is_from": "OQMD"}, {"formula": "FePt", "space_group": "P4/mmm", "share_of_atoms": 0.25, "formation_energy_eV_per_atom": -0.341, "structure_is_from": "the Materials Project"}, {"formula": "FeRh", "space_group": "Pm-3m", "share_of_atoms": 0.25, "formation_energy_eV_per_atom": -0.235, "structure_is_from": "the Materials Project"}], "energy_above_that_mixture_meV_per_atom": 39}, "run_times": {"relaxation_and_ground_state": ["The learned potential PET-OMat, first guess at the structure, which DFT may not use (8 atoms): 19 s on 4 vCPUs (AMD EPYC).", "r²SCAN single point, 8 runs (8 atoms): from 13 s (72 k-points, spin-polarised) to 25 s (576 k-points, spin-polarised, light settings) on 4 vCPUs (AMD EPYC), summing to 2.5 min.", "r²SCAN single point, 14 runs (spin-polarised): from 14 s (16 atoms, 192 k-points, light settings) to 2.6 min (32 atoms, 400 k-points) on 16 vCPUs, summing to 9.1 min.", "r²SCAN relaxation, 4 runs (spin-polarised): from 24 s (8 atoms, 384 k-points, 8 steps) to 1.9 min (32 atoms, 80 k-points, 6 steps) on 16 vCPUs (AMD EPYC), summing to 3.4 min.", "r²SCAN single point with band energies (8 atoms, 1,600 k-points, bands at 296 k-points, spin-polarised): 36 s on 16 vCPUs (AMD EPYC).", "r²SCAN single point with density of states (8 atoms, 243 k-points, 1,944-point k-mesh for the density of states, spin-polarised): 17 s on 16 vCPUs (AMD EPYC).", "r²SCAN+SOC single point with density of states (8 atoms, 243 k-points, 1,944-point k-mesh for the density of states): 46 s on 16 vCPUs (AMD EPYC).", "Together these used 4.0 vCPU-hours."]}}